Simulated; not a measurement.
{"material": "amorphous SiO₂/largely crystalline HfO₂ with an oxide layer of Eu", "family": "dipole layers between amorphous silica and largely crystalline hafnia", "design": {"dopant": "Eu", "codopant": null, "share": 50}, "added_cations_1e14_per_cm2": {"Eu": 7.26}, "method": "Learned potentials made this structure. NEP89 quenched the two films, and PET-MAD relaxed them, and then, with every mass set to 25 u, melted the middle of the stack at 5000 K, held it at 3200 K for 4.5 ps, cooled it to 1400 K in 9 ps and then to 100 K, and relaxed it. r²SCAN in VASP at 420 eV (PAW, Γ point, dipole correction) then relaxed it for up to 12 steps, towards 0.12 eV/Å. Atoms tagged 0 stayed where the potentials put them, and those tagged 2 moved as one body. A threshold shift is the vacuum step of a blank, which is the same stack with a layer of HfO₂, less this stack's. The learned potential is poor for open 4f shells, so it melted Y in place of Eu, and only the DFT relaxation tells the two apart. There Eu is trivalent, with its 4f electrons held in the core, so their levels are left out of the gap. Our DFT code has no PAW file of Eu, Gd or Yb with 4f in the core, so VASP calculated these cells. The undoped ones are our DFT code's.", "check_against_measurements": "This method missed its check: for six elements, differences between mean shifts were 0.32 V off, where 0.25 was allowed and predicting no change gives 0.44. That supports a large change's direction, and not its size. The other quantities are unchecked. No measured shift was compared for Eu.", "limits": "There is no silicon channel, gate metal or fixed charge, and the layer was put at the interface by hand. The potentials have no explicit long-range electrostatics. PET-MAD's energies favour large dipoles more than r²SCAN's do, so it probably exaggerates differences between layers. The slab's free faces can set its gap. The melt's height is fixed by an assumed volume for each oxide, which the added thickness mostly repeats.", "note": "This is one small glass. Its step scatters from glass to glass by 0.6 to 1.2 V, depending on the layer, so only the mean of many is a prediction. A state's shares are of its weight inside VASP's PAW spheres, and another division would give other shares.", "zero_of_the_shifts": "The blank only adds HfO₂ to HfO₂, which should shift nothing, yet its vacuum step lies 0.26 ± 0.05 V from that of the stack with no layer, for an unknown cause. So the zero of these shifts is unsure by about that much, and those from the blank were mostly more negative than the measured ones.", "threshold_shift_of_all_cells_V": {"mean": -0.406, "standard_error": 0.071, "cells": 128, "mean_from_the_stack_with_no_layer": -0.141}, "r2SCAN": {"vacuum_step_hafnia_less_silica_eV": -1.229, "slab_gap_eV": 4.14, "highest_filled_state_shares": {"Si": 0.0, "O": 0.89, "Hf": 0.04, "Eu": 0.07}, "lowest_empty_state_shares": {"Si": 0.0, "O": 0.14, "Hf": 0.86, "Eu": 0.0}, "threshold_shift_V": -0.612, "largest_force_left_eV_per_angstrom": 0.075, "dopants": {"Eu": {"effective_coordination_number": 5.56, "oxygen_bond_angstrom": 2.303, "share_of_its_oxygens_on_Si": 0.44, "share_of_its_oxygens_on_Hf": 0.68}}, "Si_O_Si_bridges": 40, "oxygens_on_one_Si": 16, "O_O_bonds": 0}, "structure_from_the_learned_potentials": {"cell_angstrom": [10.5, 10.5, 30.0], "elements": "Si O O O O Si Si O O O Si O Si O O Si Si O Si Si O O O O O O O Si O O Si O O O O O O O Si O Si Si O O Si O Si O O O O Si O O O O Si O O O Si O O Si O O Si O O Si Si Si O O O O Hf O O Hf Hf O O O O O Hf O O O O O Hf O O O Hf O O O O O O Hf O O Hf Hf Hf O O O O O Hf O O Hf Hf Hf O O Hf O O Hf O O O O Hf Hf O O Hf O Hf O Hf Hf O Hf Hf O Eu Eu O Eu Eu O O O O O Eu O Eu Eu O Eu O O O O", "tags": "11111010010010001101010101001101001111001001101010010010000111100101101111211121121112111212112221221111212212122111111222222121212211222212222211111111111111111111", "positions_angstrom": [[0.53, 3.702, 18.689], [10.25, 10.287, 12.253], [1.148, 8.142, 11.342], [8.681, 0.118, 18.717], [9.012, 7.962, 18.565], [1.683, 9.349, 6.194], [9.068, 7.174, 9.808], [3.358, 4.165, 8.789], [4.925, 0.256, 5.951], [9.187, 8.745, 10.392], [9.61, 0.079, 6.378], [5.833, 0.377, 8.418], [4.938, 2.005, 11.048], [0.012, 7.313, 9.07], [5.95, 8.423, 5.622], [5.747, 9.278, 8.688], [7.945, 2.481, 10.245], [4.649, 3.21, 12.119], [7.364, 8.308, 6.466], [8.407, 4.989, 11.788], [2.105, 6.207, 8.037], [2.78, 6.568, 12.57], [8.967, 1.576, 6.2], [1.668, 9.171, 14.839], [4.511, 8.769, 7.743], [5.701, 9.003, 10.284], [7.072, 8.589, 8.049], [4.584, 9.181, 6.148], [8.478, 3.982, 10.545], [5.104, 0.6, 11.796], [1.116, 0.447, 8.499], [9.505, 4.719, 12.941], [8.209, 4.13, 6.89], [3.106, 8.949, 5.47], [7.209, 7.798, 20.401], [4.761, 5.188, 13.773], [8.635, 1.549, 11.359], [9.321, 1.71, 14.001], [8.014, 2.541, 7.122], [8.266, 6.064, 8.79], [9.861, 1.382, 12.492], [0.682, 6.831, 7.665], [0.907, 7.991, 6.587], [5.561, 10.44, 18.797], [5.121, 9.479, 11.751], [1.533, 2.036, 8.484], [3.413, 6.044, 13.963], [8.243, 2.182, 8.694], [1.605, 4.981, 10.455], [2.145, 10.183, 7.506], [6.48, 2.259, 6.714], [0.117, 9.376, 10.961], [10.131, 0.107, 7.935], [10.202, 5.732, 7.009], [1.259, 3.356, 17.279], [7.892, 6.78, 6.297], [8.597, 5.654, 7.241], [3.987, 2.076, 7.524], [8.492, 9.428, 6.058], [8.676, 6.476, 11.229], [5.612, 4.007, 13.131], [3.373, 6.823, 10.11], [6.961, 4.751, 12.557], [5.31, 1.259, 7.155], [0.48, 10.253, 5.5], [3.645, 1.926, 10.094], [3.064, 2.584, 8.722], [1.031, 10.314, 9.976], [3.57, 8.946, 11.788], [2.675, 5.5, 9.357], [2.695, 7.646, 11.357], [0.291, 8.997, 15.701], [1.582, 3.13, 19.8], [7.224, 5.302, 20.955], [1.932, 9.241, 22.716], [8.07, 6.768, 14.898], [7.2, 3.909, 18.152], [7.794, 2.738, 16.542], [8.931, 9.241, 22.714], [5.851, 1.751, 15.839], [3.711, 9.353, 18.855], [3.683, 8.915, 24.528], [5.788, 8.979, 13.13], [4.351, 0.637, 15.107], [0.088, 7.79, 20.586], [1.928, 1.268, 22.514], [3.598, 9.322, 15.018], [0.193, 0.476, 20.679], [3.597, 5.618, 20.721], [5.431, 3.989, 22.714], [7.061, 2.493, 19.772], [8.932, 3.993, 22.718], [5.579, 6.347, 20.41], [0.608, 2.342, 12.158], [3.681, 1.222, 24.468], [0.18, 6.474, 24.479], [3.683, 10.354, 22.998], [5.115, 7.79, 19.018], [7.182, 6.473, 24.474], [1.933, 3.992, 22.713], [3.889, 8.938, 16.886], [9.584, 2.979, 19.002], [3.783, 10.408, 20.848], [5.557, 1.234, 20.362], [0.184, 3.663, 24.527], [6.875, 5.282, 16.592], [5.431, 7.768, 24.104], [0.181, 10.356, 22.999], [8.649, 6.665, 16.894], [7.18, 3.663, 24.529], [3.978, 2.427, 20.201], [0.181, 8.916, 24.527], [8.929, 1.269, 22.517], [5.543, 5.051, 18.843], [1.617, 6.448, 20.382], [9.653, 5.004, 16.23], [2.206, 0.233, 18.797], [8.918, 6.562, 20.345], [7.206, 9.07, 18.84], [8.931, 7.769, 24.105], [8.933, 6.52, 22.52], [3.683, 6.472, 24.476], [5.431, 2.517, 24.104], [5.429, 1.268, 22.518], [0.181, 1.222, 24.471], [2.201, 1.354, 20.43], [7.18, 8.914, 24.529], [2.263, 8.016, 19.225], [5.429, 6.516, 22.521], [7.265, 0.107, 20.887], [8.932, 2.517, 24.103], [1.931, 7.77, 24.108], [5.269, 2.762, 17.452], [9.438, 9.424, 14.911], [0.182, 5.108, 23.005], [5.432, 9.239, 22.712], [3.682, 5.106, 23.003], [7.182, 1.222, 24.475], [8.818, 1.409, 20.244], [7.182, 5.105, 23.002], [1.93, 6.52, 22.523], [1.932, 2.518, 24.1], [7.183, 10.356, 23.001], [3.681, 3.664, 24.528], [1.128, 4.346, 12.397], [9.163, 0.987, 16.059], [0.156, 7.498, 16.351], [0.287, 9.357, 19.0], [7.402, 8.769, 14.659], [6.193, 3.069, 14.31], [0.897, 5.358, 18.705], [0.024, 5.274, 20.979], [0.291, 10.116, 16.884], [6.988, 8.153, 16.977], [1.295, 5.456, 16.409], [3.957, 7.261, 14.889], [5.11, 6.67, 17.001], [8.158, 4.426, 14.852], [6.326, 2.446, 10.366], [3.622, 3.863, 18.506], [7.126, 0.233, 15.778], [2.181, 5.078, 14.395], [3.358, 5.503, 17.139], [8.427, 5.484, 18.641]]}, "structure_after_r2SCAN": {"cell_angstrom": [10.5, 10.5, 30.0], "elements": "Si O O O O Si Si O O O Si O Si O O Si Si O Si Si O O O O O O O Si O O Si O O O O O O O Si O Si Si O O Si O Si O O O O Si O O O O Si O O O Si O O Si O O Si O O Si Si Si O O O O Hf O O Hf Hf O O O O O Hf O O O O O Hf O O O Hf O O O O O O Hf O O Hf Hf Hf O O O O O Hf O O Hf Hf Hf O O Hf O O Hf O O O O Hf Hf O O Hf O Hf O Hf Hf O Hf Hf O Eu Eu O Eu Eu O O O O O Eu O Eu Eu O Eu O O O O", "tags": "11111010010010001101010101001101001111001001101010010010000111100101101111211121121112111212112221221111212212122111111222222121212211222212222211111111111111111111", "positions_angstrom": [[0.602, 3.209, 18.624], [10.261, 10.187, 12.276], [1.174, 8.076, 11.343], [8.762, -0.328, 18.692], [9.06, 7.495, 18.598], [1.683, 9.349, 6.194], [9.074, 7.128, 9.831], [3.358, 4.165, 8.789], [4.925, 0.256, 5.951], [9.187, 8.686, 10.43], [9.61, 0.079, 6.378], [5.833, 0.377, 8.418], [4.94, 1.921, 11.05], [0.012, 7.313, 9.07], [5.95, 8.423, 5.622], [5.747, 9.278, 8.688], [7.958, 2.419, 10.25], [4.65, 3.106, 12.14], [7.364, 8.308, 6.466], [8.45, 4.893, 11.779], [2.105, 6.207, 8.037], [2.849, 6.459, 12.557], [8.967, 1.576, 6.2], [1.756, 8.831, 14.805], [4.511, 8.769, 7.743], [5.7, 8.962, 10.271], [7.072, 8.589, 8.049], [4.584, 9.181, 6.148], [8.503, 3.919, 10.511], [5.085, 0.513, 11.794], [1.116, 0.447, 8.499], [9.59, 4.6, 12.876], [8.209, 4.13, 6.89], [3.106, 8.949, 5.47], [7.301, 7.32, 20.406], [4.888, 5.066, 13.77], [8.669, 1.476, 11.345], [9.314, 1.634, 13.992], [8.014, 2.541, 7.122], [8.266, 6.064, 8.79], [9.876, 1.277, 12.489], [0.682, 6.831, 7.665], [0.907, 7.991, 6.587], [5.653, 9.994, 18.794], [5.13, 9.395, 11.754], [1.533, 2.036, 8.484], [3.516, 5.888, 13.916], [8.243, 2.182, 8.694], [1.571, 4.979, 10.408], [2.145, 10.183, 7.506], [6.48, 2.259, 6.714], [0.138, 9.31, 10.966], [10.131, 0.107, 7.935], [10.202, 5.732, 7.009], [1.169, 2.892, 17.142], [7.892, 6.78, 6.297], [8.597, 5.654, 7.241], [3.987, 2.076, 7.524], [8.492, 9.428, 6.058], [8.652, 6.4, 11.237], [5.67, 3.822, 13.16], [3.406, 6.783, 10.114], [7.043, 4.512, 12.57], [5.31, 1.259, 7.155], [0.48, 10.253, 5.5], [3.653, 1.906, 10.083], [3.064, 2.584, 8.722], [1.019, 10.272, 9.967], [3.585, 8.867, 11.809], [2.675, 5.5, 9.357], [2.717, 7.573, 11.376], [0.384, 8.676, 15.675], [1.672, 2.585, 19.688], [7.314, 4.826, 20.911], [2.025, 8.744, 22.664], [8.136, 6.429, 14.906], [7.288, 3.504, 18.183], [7.858, 2.414, 16.554], [9.023, 8.744, 22.663], [5.952, 1.454, 15.846], [3.824, 8.9, 18.874], [3.775, 8.418, 24.477], [5.823, 8.845, 13.093], [4.419, 0.387, 15.175], [0.194, 7.277, 20.564], [2.02, 0.771, 22.463], [3.657, 9.092, 15.065], [0.281, -0.005, 20.661], [3.701, 5.116, 20.668], [5.524, 3.492, 22.663], [7.165, 2.028, 19.772], [9.025, 3.496, 22.666], [5.694, 5.916, 20.386], [0.664, 2.174, 12.165], [3.774, 0.725, 24.417], [0.273, 5.977, 24.428], [3.776, 9.856, 22.946], [5.235, 7.371, 19.011], [7.274, 5.976, 24.422], [2.025, 3.495, 22.661], [3.956, 8.623, 16.9], [9.664, 2.488, 18.992], [3.876, 9.912, 20.826], [5.662, 0.785, 20.331], [0.277, 3.166, 24.476], [7.018, 4.915, 16.622], [5.524, 7.271, 24.053], [0.273, 9.858, 22.947], [8.701, 6.274, 16.882], [7.273, 3.166, 24.478], [4.059, 1.925, 20.23], [0.273, 8.419, 24.476], [9.022, 0.772, 22.466], [5.673, 4.664, 18.824], [1.719, 5.968, 20.362], [9.743, 4.679, 16.206], [2.324, -0.24, 18.784], [9.01, 6.089, 20.321], [7.296, 8.644, 18.868], [9.023, 7.272, 24.054], [9.025, 6.023, 22.469], [3.775, 5.975, 24.425], [5.523, 2.02, 24.052], [5.522, 0.771, 22.466], [0.274, 0.725, 24.419], [2.296, 0.863, 20.4], [7.272, 8.417, 24.477], [2.406, 7.522, 19.228], [5.522, 6.019, 22.469], [7.352, -0.38, 20.844], [9.024, 2.02, 24.052], [2.023, 7.273, 24.057], [5.398, 2.36, 17.514], [9.559, 9.148, 14.869], [0.274, 4.61, 22.954], [5.525, 8.742, 22.661], [3.775, 4.609, 22.952], [7.275, 0.724, 24.424], [8.911, 0.935, 20.218], [7.274, 4.608, 22.951], [2.023, 6.023, 22.472], [2.024, 2.02, 24.049], [7.275, 9.858, 22.95], [3.774, 3.166, 24.477], [1.222, 4.204, 12.364], [9.314, 0.724, 16.095], [0.214, 7.197, 16.372], [0.398, 8.873, 18.948], [7.488, 8.48, 14.606], [6.18, 2.828, 14.327], [1.108, 4.841, 18.701], [0.121, 4.78, 20.932], [0.428, 9.788, 16.86], [7.113, 7.83, 16.979], [1.398, 5.099, 16.379], [4.058, 7.08, 14.861], [5.23, 6.297, 16.92], [8.292, 4.01, 14.786], [6.342, 2.357, 10.395], [3.712, 3.494, 18.59], [7.225, -0.046, 15.761], [2.322, 4.873, 14.331], [3.497, 5.059, 17.065], [8.584, 5.017, 18.626]]}, "run_times": ["melt and quench of 2 cells with the learned potential PET-MAD, 64 runs (164 atoms): 2,331 to 5,099 s each on 4 vCPUs (AMD EPYC, Intel Xeon).", "r²SCAN relaxation in VASP, 128 runs (164 atoms): 930 to 4,250 s each on 16 vCPUs (AMD EPYC, Intel Xeon).", "HSE06 single point in VASP, 4 runs (164 atoms): 1,273 to 1,551 s each on 16 vCPUs (AMD EPYC)."]}